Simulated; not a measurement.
{"formula": "Ca5CdO6", "space_group": "C2/m", "property": "band gap", "method": {"name": "HSE06, without phonons or spin–orbit coupling, but for the values that name the coupling", "program": "dft", "known_error": "In our tests on crystals other than halides to which it gave 4 to 6 eV, HSE06 missed 14 measured band gaps by 0.4 eV on average, nearly always too narrow, and 28 edges of absorption by as much, either way."}, "notes": ["Coordinates of k are in the reciprocal axes of the conventional cell."], "values": {"band_gap_eV": 4.75, "gap_type": "indirect", "valence_top_at": "zone-boundary point k = (0, 0, 0.5)", "conduction_bottom_at": "Γ", "least_direct_gap_eV": 4.9, "least_direct_gap_at": "Γ", "band_gap_with_spin_orbit_eV": 4.75}, "structure": {"cell": {"a": 5.851, "b": 10.13, "c": 5.848, "beta": 109.49}, "sites": [["Ca", "2a", 0, 0, 0], ["Ca", "4g", 0, 0.3351, 0], ["Ca", "4h", 0, 0.167, 0.5], ["Cd", "2d", 0, 0.5, 0.5], ["O", "4i", 0.2477, 0, 0.7521], ["O", "8j", 0.248, 0.168, 0.248]], "relaxed_in": "r²SCAN", "starting_structure": "a calculated one from the Open Quantum Materials Database"}, "ground_state": {"method": "r²SCAN", "program": "dft", "energy_above_hull_meV_per_atom": 0, "band_gap_eV": 3.86, "magnetic_order": "none"}, "notes_on_the_results": {"notes": ["Spin–orbit coupling doesn't change the gap in r²SCAN on this structure, and so is taken not to change HSE06's."]}, "run_times": {"this_property": ["HSE06 single point with band energies (12 atoms, 36 k-points, bands at 4 k-points): 14 s on 16 vCPUs (Intel Xeon).", "r²SCAN+SOC single point with band energies (12 atoms, 4×4×4 k-mesh, with a search for the band edges over many further k-points): 13 s on 16 vCPUs (Intel Xeon).", "Together these used 7.2 vCPU-minutes.", "Of these, the runs added for a study of the band edges with spin–orbit coupling (methods run: r²SCAN+SOC) used 3.5 vCPU-minutes.", "A calculation may also rest on runs that weren't added for it."]}}